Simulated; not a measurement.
{"formula": "Ba2AlS4", "space_group": "P-1", "property": "refractive index and optical absorption", "method": {"name": "r²SCAN+rVV10 by independent particles, moved to HSE06's gap, without excitons, local fields, phonons or spin–orbit coupling", "program": "dft", "known_error": "In our tests on 54 crystals with direct gaps over 1.2 eV, it missed the refractive index measured below the gap by 3% on average, while Abbe numbers were about a quarter too high, and absorption near the edge was often only half the measured."}, "notes": ["The onsets share the error of HSE06's gap. In our tests on 150 semiconductors to which it gave 1 to 4 eV, HSE06 missed the measured gap by 0.3 eV on average, and was up to about 1 eV too narrow in ionic ones.", "Coordinates of k are in the reciprocal axes of the conventional cell.", "The remaining notes are on the crystal's structure and ground state.", "The gap in r²SCAN+rVV10 is typically 20 to 30% too narrow, by our tests."], "caution": "Some of these results are doubtful; see the notes after them.", "structure": {"cell": {"a": 6.19, "b": 9.874, "c": 12.732, "alpha": 104.14, "beta": 90.32, "gamma": 91.25}, "sites": [["Ba", "2i", 0.2361, 0.0753, 0.384], ["Ba", "2i", 0.2502, 0.4209, 0.1026], ["Ba", "2i", 0.255, 0.9017, 0.853], ["Ba", "2i", 0.2567, 0.6239, 0.4735], ["Al", "2i", 0.1779, 0.8023, 0.1182], ["Al", "2i", 0.3188, 0.2021, 0.6965], ["S", "2i", 0.076, 0.3456, 0.3127], ["S", "2i", 0.1849, 0.2313, 0.8648], ["S", "2i", 0.235, 0.3305, 0.584], ["S", "2i", 0.2455, 0.0231, 0.1155], ["S", "2i", 0.2555, 0.6486, 0.9647], ["S", "2i", 0.2677, 0.9717, 0.6117], ["S", "2i", 0.3182, 0.7469, 0.2682], ["S", "2i", 0.4159, 0.3446, 0.3136]], "relaxed_in": "r²SCAN+rVV10", "starting_structure": "a guess, made by putting other elements into another crystal's structure, and relaxing or resizing it with learned potentials"}, "values": {"refractive_index_at_long_wavelengths": 2.12, "electronic_permittivity": 4.5, "refractive_index_at_589_nm": 2.19, "refractive_index_at_589_nm_by_polarisation": {"at 32° from b": 2.17, "at 18° from c": 2.19, "nearly perpendicular to the bc plane": 2.23}, "birefringence_at_long_wavelengths": 0.062, "birefringence_at_589_nm": 0.065, "abbe_number": 21, "onset_of_direct_absorption_at_1_per_μm_eV": 3.8, "onset_above_band_gap_eV": 0.91, "onset_of_direct_absorption_at_10_per_μm_eV": 4.68, "direct_absorption_at_589_nm_per_μm": 0, "efficiency_of_an_ideal_solar_cell_0.5_μm_thick_by_direct_absorption_percent": 2.2}, "ground_state": {"method": "r²SCAN+rVV10", "program": "dft", "energy_above_hull_meV_per_atom": 0, "magnetic_order": "none"}, "notes_on_the_results": {"notes": ["Every transition is moved up by 0.80 eV, which makes the least direct gap 2.89 eV, as in HSE06. That is also its band gap.", "The transition across r²SCAN+rVV10's least direct gap, at the zone-boundary point k = (0.5, 0, 0), is weak: its Kane energy 2|p|²/m is 0.09 eV, as a mean over polarisations. Several states lie at each end, and the Kane energy is summed over those at one end. The first transition at that point whose mean Kane energy is 1 eV or more lies 2.55 eV higher.", "Direct absorption that is under 1 per μm, but can still matter in a thick piece, begins at the least direct gap of 2.89 eV.", "Some polarisation reaches 1 per μm at 2.92 eV, but from 3.11 to 3.76 eV none does, and only at 3.86 eV do they all. The first polarisation lies nearly perpendicular to the ac plane and the last at 25° from a, 72° apart. In between, the strongest absorption falls back to 0.63 per μm, at 3.26 eV.", "Up to 10 eV, the mean ε₂, smoothed, has a peak of 8.6 at 7.0 eV.", "Sunlight (AM1.5G) offers 2.5 mA/cm² above the band gap of 2.89 eV, of which a film 500 nm thick on a mirror, with no reflection at its front, absorbs 0.9. With only the radiative loss of a perfect absorber with that gap, a film's efficiency would be 2.2%.", "A weaker band lies below the main absorption, and the onset at 1 per μm may be either's."]}, "run_times": {"this_property": ["HSE06 single point with band energies (28 atoms, 12 k-points, bands at 4 k-points): 41 s on 32 vCPUs (AMD EPYC).", "r²SCAN+rVV10 single point with independent-particle optics, 2 runs (28 atoms, 24 k-points): 30 s (1 k-point for the optics, 90 empty bands) and 26 min (175 empty bands) on 16 vCPUs (AMD EPYC).", "Together these used 7.4 vCPU-hours."]}}